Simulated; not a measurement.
{"subject": "A step of wet etching: the Ga–N bond of GaCl₂(H₂O)–NH₂, attacked in water by H₃O⁺ (hydrolysis), with 3 further water molecules", "context": "The cluster is a free molecule that stands for one site of GaN, with no lattice to hold it. A metal starts with at most four neighbours here, fewer than it has in many solids, and so may react far more easily than its film. Its levels include its uptake of water, which is taken to be fast, so they aren't like for like with a nonmetal's. It can take up only the case's own few waters, which it shares with any second metal, so it may still have too few. The etchant is met in acid baths. Clusters and etchants are crossed systematically, so this needn't be a workable etch, and one step's rate isn't a film's etch rate.", "cluster_smiles": "[OH2]->[Ga:1]([Cl])([Cl])[NH2:2]", "etchant_smiles": "[OH3+:3]", "numbered_atoms": "1 is the centre, 2 leaves it, and 3 or an atom like it attacks. Protons on N, O, S and halogens are free to move, so the names are of the starting forms.", "total_charge": 1, "method": {"search": "A learned potential (OrbMol-v2), with a correction for the solvent that we fitted to DFT, searched at random for the complexes, intermediates and saddles, with protons passing directly or by way of the other molecules. It kept only paths on which the named etchant breaks the named bond, though a water may bind the centre too, and which leave the cluster's other bonds whole. So an attack by another of the molecules, on another bond or on a capping group may be faster. Most of that search ran on a quicker network that we taught to copy the potential, which then refined the lowest. A second search tried more of the waters on each metal, and other ways of sharing them and their protons, at the minima and saddles of the likelier paths, and a third did so again at those that then seemed to decide the barrier. DFT converged those that seemed clearly lower, and ωB97M-V chose among them. B3LYP-D4 binds each of a metal's ligands about 10 kJ/mol more weakly than ωB97M-V. That, and its liking for H₃O⁺, were then allowed for in choosing those forms, the paths and the side wells. All structures are closed shells, so no path by way of radicals, or of the solid's own electrons and holes, was searched.", "structures_and_vibrations": "B3LYP-D4 in PySCF, in a C-PCM continuum of water with SMD's radii (but at least 2 Å for metals), then converged the lowest candidates, followed each saddle downhill to both its ends by relaxations in short steps, and gave the vibrations, by differences of its forces. Its basis is def2-SVP on H to F, and def2-TZVP on heavier atoms without the main groups' f functions, with diffuse functions on N, chalcogens and halogens. Every structure, vibration and energy here is from DFT or beyond. ", "energies": "Final energies are single points by PySCF, in the def2-TZVPD basis with density fitting, in SMD's continuum of water at 25 °C, with SMD18's radii for Br and I and at least 2 Å for each metal. Elements past Kr have def2's scalar-relativistic core potentials, and there is no other relativity, no spin–orbit coupling and no counterpoise correction. The second continuum is C-PCM, with 1.2 times the van der Waals radii (1.32 Å for H, and at least 2.4 Å for metals) and no surface tensions. The values in a vacuum are on the same structures. There most ions with two or more negative charges don't bind their last electrons, which only the basis holds in. CCSD(T) is a composite estimate of its basis limit in a vacuum, with ωB97M-V's solvation energy added: Hartree–Fock in quadruple zeta, MP2's correlation extrapolated from triple and quadruple zeta (both by PySCF), and Psi4's DLPNO-CCSD(T) less its local MP2 in triple zeta, with its normal cut-offs, but for a tight one on pairs and looser ones on triples. The bases are jun-cc-pV(n+d)Z for H, B to F and Al to Cl, cc-pwCVnZ for the d block, and aug-cc-pwCVnZ less its highest diffuse shell for the heavier p block, with core potentials from Cu on. The d block's outer cores and the heavier p block's d shells are correlated, and other cores are frozen. On 14 small reactions of ours, the local approximation was 0.014 eV (0.6% of their mean size) from canonical CCSD(T) on average, and at most 0.04 eV (3%), and bound every complex a little too weakly.", "charges_and_bond_orders": "Charges, Wiberg's bond orders (both in intrinsic atomic orbitals) and frontier levels are ωB97M-V's in SMD. Atoms are numbered by their lines in that point's own structure, and angles are in degrees.", "free_energies": "A free energy adds to each method's energy the zero-point and thermal terms of a rigid rotor and harmonic oscillator, with Grimme's free-rotor entropy for soft modes, at 1 mol/L. Each state is the lowest arrangement that was found for it, with no symmetry number or entropy of conformers, so values are for one bond. Changes of conformer and of hydrogen bonds, the moves of protons away from an intermediate's centre or within the reactants' and products' complexes, and a metal's uptake of water are all taken to be fast.", "barriers_and_rates": "The barrier is the largest rise in free energy along the path, from the separate reactants, their complex, or any intermediate that is reached before that rise's top. B3LYP-D4, with estimated thermal terms, judges which minima off the path are so reached. But where such a minimum seemed deep enough to raise the barrier, and its way in lay within about 30 kJ/mol of that top, ωB97M-V at 25 °C settles it for all methods. Every method's barrier is along the path that is lowest by ωB97M-V, which needn't be its own lowest. Rates are Eyring's, with no tunnelling or recrossing. The continuum is that of pure water at 25 °C at every temperature, which is a rough stand-in for a hot or concentrated bath, and its own entropy is counted in the energy. Bringing molecules together costs a gas's entropy here, so a barrier from the separate reactants probably grows too fast with temperature, by roughly 15 kJ/mol in 100 K, and these rates give no reliable activation energy."}, "known_errors": "These calculations missed their check against measurements, in every method. On 31 measured rates of molecules in water, ωB97M-V's barriers are 13 kJ/mol (17%) off on average, which is over a hundredfold in rate. It orders 49 of 53 clearly different pairs of molecules' rates rightly, but its differences are about as far off as the measured ones are large. Against 19 etch rates of Si, Ge and their compounds, each taken as one site's barrier, it's 27 kJ/mol (30%) off, and orders only 16 of 21 clear pairs rightly, so it doesn't predict selectivities. Its 22 activation energies are 30 kJ/mol (51%) too low on average. No molecule tested an oxidation, fluoride's attack on Si, or any bond of Si or Ge but Si–O, and nothing tested HfO₂, ZrO₂, a low-k film or any III–V compound but AlN. For metals, ωB97M-V's barriers are 15 kJ/mol (29%) too low on average for eight exchanges on dissolved Al and Ga. Against nine etch rates of metals' oxides they are 44 (54%) too low, and order only 8 of 14 clear pairs rightly. Water's own path also runs in such a bath, so a barrier above water's doesn't mean that this etchant slows the step. In our own tests, three new searches in place of the one, with an earlier and less thorough way of following them up, moved 102 barriers by 4 kJ/mol (6%) on average, 13 of them by over 10, and by at most 26. Converging and vibrating the structures again in a triple-zeta basis on every atom moved 21 smaller cases' barriers by 1.2 kJ/mol (1.4%) on average, and by at most 4. The forces leave out the grid's response. Adding it, on a finer grid, moved 34 structures' free energies by 0.3 kJ/mol on average (0.4% of a typical barrier), and by at most 3.", "separate_reactants": {"about": "The zero of every level is the cluster alone at 1 mol/L, and the etchant together with its waters at 1 mol/L, each in the continuum. The cluster's form has NH₃(Ga) and OH(Ga) in place of the named form's NH₂(Ga) and OH₂(Ga), since none was found that is clearly lower by ωB97M-V. Its metal has taken up no more water there, so the other levels include any that it then binds.", "cluster": {"centre": "Ga2", "centre's_charge": 1.08, "centre's_neighbours": [{"atoms": "Ga2–N1", "group": "NH₃, which leaves", "length_ang": 1.997, "bond_order": 0.48, "charge": -0.78, "hydrogen_bonds_accepted": 0}, {"atoms": "Ga2–O3", "group": "OH", "length_ang": 1.83, "bond_order": 0.7, "charge": -0.93, "hydrogen_bonds_accepted": 0, "angle_from_the_leaving_atom": 104}, {"atoms": "Ga2–Cl4", "group": "Cl", "length_ang": 2.214, "bond_order": 0.81, "charge": -0.44, "hydrogen_bonds_accepted": 0, "angle_from_the_leaving_atom": 106}, {"atoms": "Ga2–Cl5", "group": "Cl", "length_ang": 2.215, "bond_order": 0.81, "charge": -0.44, "hydrogen_bonds_accepted": 0, "angle_from_the_leaving_atom": 106}], "highest_filled_eV": -10.737, "lowest_empty_eV": 0.388}, "etchant_with_its_waters": {"molecules": "H₃O⁺ + 3 H₂O", "highest_filled_eV": -12.24, "imaginary_modes_counted_as_real_per_cm": ["30i"]}}, "mechanism": "hydrolysis, in which the metal's uptake of water isn't counted as a step of its own", "lowest_path_found": [{"point": "the reactants' complex", "molecules": "GaH₉NO₃Cl₂⁺ + 2 H₂O", "free_energy_at_25_C_kJ_per_mol": {"ωB97M-V": 8.8, "PBE0-D3(BJ)": 21.8, "r²SCAN-D4": 11.7, "LC-ωPBE-D3(BJ)": 22.7, "ωB97M-V in C-PCM": -0.5}, "energy_without_thermal_terms_by_ωB97M-V_kJ_per_mol": -68.7, "centre": "Ga2", "centre's_charge": 1.04, "centre's_neighbours": [{"atoms": "Ga2–N5", "group": "NH₃, which leaves", "length_ang": 2.051, "bond_order": 0.43, "charge": -0.77, "hydrogen_bonds_accepted": 0}, {"atoms": "Ga2–O1", "group": "OH₂", "length_ang": 2.072, "bond_order": 0.36, "charge": -0.68, "hydrogen_bonds_accepted": 0, "angle_from_the_leaving_atom": 171}, {"atoms": "Ga2–Cl3", "group": "Cl", "length_ang": 2.309, "bond_order": 0.7, "charge": -0.51, "hydrogen_bonds_accepted": 0, "angle_from_the_leaving_atom": 94}, {"atoms": "Ga2–Cl4", "group": "Cl", "length_ang": 2.312, "bond_order": 0.7, "charge": -0.51, "hydrogen_bonds_accepted": 0, "angle_from_the_leaving_atom": 95}, {"atoms": "Ga2–O7", "group": "OH₂", "length_ang": 2.102, "bond_order": 0.33, "charge": -0.7, "hydrogen_bonds_accepted": 0, "angle_from_the_leaving_atom": 86}, {"atoms": "Ga2–O9", "group": "OH₂", "length_ang": 2.093, "bond_order": 0.34, "charge": -0.7, "hydrogen_bonds_accepted": 0, "angle_from_the_leaving_atom": 88}]}, {"point": "saddle 1", "what": "Between the two ends of its descents, Ga2–N5 breaks and H17 moves from O7 to N5.", "unstable_mode_per_cm": "185i", "that_mode_mostly_changes": ["N5–H17", "Ga2–N5"], "free_energy_at_25_C_kJ_per_mol": {"ωB97M-V": 57.4, "PBE0-D3(BJ)": 59.7, "r²SCAN-D4": 57.3, "LC-ωPBE-D3(BJ)": 64.2, "ωB97M-V in C-PCM": 54.7}, "energy_without_thermal_terms_by_ωB97M-V_kJ_per_mol": -2.0, "centre": "Ga2", "centre's_charge": 1.06, "centre's_neighbours": [{"atoms": "Ga2–N5", "group": "NH₃, which leaves", "length_ang": 2.868, "bond_order": 0.13, "charge": -0.83, "hydrogen_bonds_accepted": 1}, {"atoms": "Ga2–O1", "group": "OH₂", "length_ang": 1.938, "bond_order": 0.47, "charge": -0.71, "hydrogen_bonds_accepted": 0, "angle_from_the_leaving_atom": 166}, {"atoms": "Ga2–Cl3", "group": "Cl", "length_ang": 2.182, "bond_order": 0.88, "charge": -0.39, "hydrogen_bonds_accepted": 0, "angle_from_the_leaving_atom": 84}, {"atoms": "Ga2–Cl4", "group": "Cl", "length_ang": 2.186, "bond_order": 0.87, "charge": -0.39, "hydrogen_bonds_accepted": 0, "angle_from_the_leaving_atom": 84}, {"atoms": "Ga2–O7", "group": "OH₂", "length_ang": 1.917, "bond_order": 0.47, "charge": -0.7, "hydrogen_bonds_accepted": 0, "angle_from_the_leaving_atom": 68}], "other_changing_bonds": [{"atoms": "N5–H17", "length_ang": 2.03, "bond_order": 0.05}]}, {"point": "the products' complex", "molecules": "GaH₃O₂Cl₂ + NH₄⁺ + 3 H₂O", "free_energy_at_25_C_kJ_per_mol": {"ωB97M-V": 1.8, "PBE0-D3(BJ)": -2.4, "r²SCAN-D4": -4.0, "LC-ωPBE-D3(BJ)": 3.4, "ωB97M-V in C-PCM": -0.7}, "energy_without_thermal_terms_by_ωB97M-V_kJ_per_mol": -70.4, "centre": "Ga2", "centre's_charge": 1.08, "centre's_neighbours": [{"atoms": "Ga2–N5", "group": "NH₄, which leaves", "length_ang": 3.808, "bond_order": 0, "charge": -0.61, "hydrogen_bonds_accepted": 0}, {"atoms": "Ga2–O1", "group": "OH₂", "length_ang": 1.924, "bond_order": 0.47, "charge": -0.72, "hydrogen_bonds_accepted": 0}, {"atoms": "Ga2–Cl3", "group": "Cl", "length_ang": 2.199, "bond_order": 0.85, "charge": -0.41, "hydrogen_bonds_accepted": 0}, {"atoms": "Ga2–Cl4", "group": "Cl", "length_ang": 2.199, "bond_order": 0.85, "charge": -0.41, "hydrogen_bonds_accepted": 0}, {"atoms": "Ga2–O6", "group": "OH", "length_ang": 1.85, "bond_order": 0.62, "charge": -0.85, "hydrogen_bonds_accepted": 2}]}], "barrier": {"at_25_C_kJ_per_mol": {"ωB97M-V": 57.4, "PBE0-D3(BJ)": 59.7, "r²SCAN-D4": 57.3, "LC-ωPBE-D3(BJ)": 64.2, "ωB97M-V in C-PCM": 55.2}, "range_over_the_methods_kJ_per_mol": 9.0, "that_range_as_percent_of_ωB97M-V's_barrier": 16, "by_ωB97M-V_it_runs": "from the separate reactants to saddle 1", "its_parts_by_ωB97M-V_kJ_per_mol": {"energy_in_a_vacuum": -87.4, "the_continuum": 85.4, "zero_point_energy": 5.2, "thermal_enthalpy": -0.8, "minus_T_times_entropy": 54.9}, "the_same_rise_by_the_structures'_B3LYP-D4_kJ_per_mol": 58.4}, "rates": [{"celsius": 25, "barrier_by_ωB97M-V_kJ_per_mol": 57.4, "log10_of_the_rate_per_second_with_1_mol_per_L_of_etchant": {"ωB97M-V": 2.7, "PBE0-D3(BJ)": 2.3, "r²SCAN-D4": 2.8, "LC-ωPBE-D3(BJ)": 1.5, "ωB97M-V in C-PCM": 3.1}}, {"celsius": 80, "barrier_by_ωB97M-V_kJ_per_mol": 67.7, "log10_of_the_rate_per_second_with_1_mol_per_L_of_etchant": {"ωB97M-V": 2.9, "PBE0-D3(BJ)": 2.5, "r²SCAN-D4": 2.9, "LC-ωPBE-D3(BJ)": 1.8, "ωB97M-V in C-PCM": 3.2}}, {"celsius": 160, "barrier_by_ωB97M-V_kJ_per_mol": 82.6, "log10_of_the_rate_per_second_with_1_mol_per_L_of_etchant": {"ωB97M-V": 3.0, "PBE0-D3(BJ)": 2.7, "r²SCAN-D4": 3.0, "LC-ωPBE-D3(BJ)": 2.2, "ωB97M-V in C-PCM": 3.3}}], "net_reaction": {"about": "That bond's reaction with the neutral reagent, between separate molecules in the continuum with no explicit water, each at 1 mol/L but for water, which is pure. The form of [NH2][Ga](<-[OH2])([Cl])[Cl] that is used has NH₃(Ga) and OH(Ga) in place of the named form's NH₂(Ga) and OH₂(Ga), since none was found that is clearly lower by ωB97M-V. Against eight measured equilibria, ωB97M-V's net reactions are 28 kJ/mol (109%) too favourable for the four in which HF replaces a borate's OH, and 6 (47%) off on average for the rest.", "smiles": "O + [NH2][Ga](<-[OH2])([Cl])[Cl] >> N + [OH][Ga](<-[OH2])([Cl])[Cl]", "free_energy_at_25_C_kJ_per_mol": {"ωB97M-V": 48.6, "PBE0-D3(BJ)": 53.3, "r²SCAN-D4": 50.2, "LC-ωPBE-D3(BJ)": 55.2, "CCSD(T)": 50.4, "ωB97M-V in C-PCM": 51.3}, "energy_without_thermal_terms_by_ωB97M-V_kJ_per_mol": 62.2}, "starts_in_the_search": 12297, "series": ["GaCl₂(H₂O) bound to an element of group V, in which what changes is the group that leaves", "GaCl₂(H₂O)–NH₂ with each etchant"], "structures_ang": {"the separate cluster": ["N -0.244 0.197 1.296", "Ga 0.060 0.145 -0.677", "O 0.556 -1.590 -0.988", "Cl 1.630 1.647 -1.102", "Cl -1.857 0.738 -1.616", "H -0.501 1.136 1.623", "H -0.998 -0.441 1.576", "H 0.755 -1.748 -1.923", "H 0.599 -0.084 1.810"], "the reactants' complex": ["O -1.607 -0.612 0.494", "Ga -0.750 0.148 -1.232", "Cl -1.803 -1.459 -2.513", "Cl -2.329 1.833 -1.340", "N 0.376 0.849 -2.796", "O -0.399 -0.557 2.906", "O 0.412 1.407 -0.015", "O 1.855 -0.311 1.421", "O 0.782 -1.225 -0.847", "H -1.142 -0.532 1.373", "H -2.513 -0.290 0.635", "H -0.205 1.051 -3.614", "H 0.868 1.712 -2.549", "H 1.082 0.166 -3.085", "H -0.621 -1.345 3.429", "H -0.128 1.997 0.536", "H -0.627 0.198 3.473", "H 1.042 0.941 0.596", "H 1.213 -0.472 2.151", "H 2.744 -0.278 1.807", "H 1.290 -1.077 -0.006", "H 0.461 -2.142 -0.823"], "saddle 1": ["O -1.359 -0.764 -0.673", "Ga -0.567 -0.505 1.077", "Cl -0.593 -2.501 1.958", "Cl -1.827 1.050 1.957", "N 1.173 0.095 3.275", "O -0.040 -2.414 -2.189", "O 1.167 0.046 0.474", "O -1.545 1.520 -2.009", "O 1.069 1.931 -1.216", "H -0.859 -1.420 -1.264", "H -1.480 0.079 -1.204", "H 1.498 1.031 3.532", "H 1.922 -0.555 3.528", "H -0.463 -3.285 -2.264", "H 0.837 -2.596 -1.812", "H 0.394 -0.113 3.903", "H 1.612 0.319 1.306", "H 1.175 0.825 -0.216", "H -2.196 2.145 -1.649", "H -1.750 1.450 -2.956", "H 1.673 1.803 -1.966", "H 0.159 1.863 -1.592"], "the products' complex": ["O 1.581 0.218 -0.385", "Ga 0.714 1.926 -0.210", "Cl 0.840 2.912 -2.172", "Cl 1.811 2.992 1.370", "N -1.637 -1.020 -0.749", "O -1.012 1.482 0.287", "O 0.694 -1.174 -2.462", "O -0.981 0.065 2.616", "O 1.134 -1.295 1.632", "H 1.309 -0.305 -1.196", "H 1.446 -0.399 0.428", "H -2.562 -1.107 -1.183", "H -0.896 -1.199 -1.454", "H -1.556 -1.704 0.010", "H -1.645 2.212 0.205", "H -1.502 -0.051 -0.364", "H 0.691 -0.696 -3.307", "H 1.144 -2.015 -2.642", "H -1.050 0.676 1.839", "H -0.778 0.636 3.373", "H 0.387 -0.832 2.099", "H 1.867 -1.321 2.266"]}, "run_times": ["search by a learned potential (OrbMol-v2) plus a model of solvation, 7 runs (9 to 22 atoms): 22 to 828 s each on 16 vCPUs (AMD EPYC, Intel Xeon).", "convergence of saddles, with the descents to their ends, by B3LYP-D4 in C-PCM water, in PySCF (22 atoms): 447 s on 8 vCPUs (AMD EPYC).", "relaxation of the lowest candidates by B3LYP-D4 in C-PCM water, in PySCF, 3 runs (22 atoms): 201 to 311 s each on 8 vCPUs (AMD EPYC, Intel Xeon).", "vibrations by B3LYP-D4 in C-PCM water, in PySCF, 4 runs (22 atoms): 529 to 698 s each on 16 vCPUs (AMD EPYC).", "def2-TZVPD single points in PySCF, in four functionals in SMD water, and in ωB97M-V also in C-PCM and a vacuum, 9 runs (3 to 22 atoms): 14 to 767 s each on 4 vCPUs (AMD EPYC).", "search by a learned potential (OrbMol-v2) plus a model of solvation, 4 runs (3 to 9 atoms): 10 to 191 s each on 4 vCPUs (AMD EPYC).", "relaxation of the lowest candidates by B3LYP-D4 in C-PCM water, in PySCF, 5 runs (3 to 13 atoms): 17 to 150 s each on 4 vCPUs (AMD EPYC, Intel Xeon).", "vibrations by B3LYP-D4 in C-PCM water, in PySCF, 5 runs (3 to 13 atoms): 7 to 173 s each on 4 vCPUs (AMD EPYC, Intel Xeon)."]}